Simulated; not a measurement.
{"formula": "Ag6Si", "space_group": "P4/mmm", "property": "relaxed structure and formation energy", "method": {"name": "r²SCAN", "program": "dft", "known_error": "On alloys and other crystals with few anions or none in our tests, it missed measured formation enthalpies by 0.05 eV per atom and volumes by 1.5% on average. Its competing phases and elements may have used any of our builds. Put on one zero, their energies agreed within 0.13 meV per atom in nine of ten, but about one magnetic run in fifty ended in another state."}, "notes": ["A learned potential took the relaxation's first steps, and DFT finished it. No distortion of lower symmetry was looked for, except any that an order of spins or orbitals brings, so the crystal may be unstable against one.", "The hull is built from a list of measured and predicted phases of these elements, in the same method. Most of those were relaxed by a learned potential and then loosely by DFT, which in a few left the potential's cell as it was.", "In our tests the cohesive energies of 22 transition metals missed by 0.4 eV per atom on average, and a compound carries its elements' errors in proportion.", "The states at the Fermi level are averaged over about 0.1 eV.", "A label such as Ag1 counts that element's sites, in the structure's order.", "The formation energy is relative to fcc Ag and diamond Si.", "Our list of phases has no other structure of this formula, so none was compared."], "values": {"formation_energy_eV_per_atom": 0.12, "energy_above_hull_meV_per_atom": 120, "cohesive_energy_eV_per_atom": 3.01, "band_gap_eV": 0.0, "states_at_fermi_level_per_eV_per_atom": 0.29, "unenhanced_sommerfeld_coefficient_mJ_per_K2_per_mol_of_atoms": 0.67, "density_g_per_cm3": 9.04, "volume_Å3_per_atom": 17.71, "magnetic_order": "none", "dimensions_of_bonding": 3, "is_polar": false, "nearest_neighbours_Å": {"Ag–Si": 2.58, "Ag–Ag": 2.89}, "neighbours": {"Ag1": "12 Ag (8 at 2.89 and 4 at 3.02 Å)", "Ag2": "12 Ag (8 at 2.89 and 4 at 3.02 Å) [cuboctahedron]", "Ag3": "2 Si at 2.58 Å (112° apart) and 9 Ag (4 at 2.89, 1 at 2.90 and 4 at 3.02 Å)", "Si": "8 Ag at 2.58 Å [cube]"}, "lowest_mixture_of_other_formulas": [{"formula": "Ag", "share_of_atoms": 0.857}, {"formula": "Si", "share_of_atoms": 0.143}], "energy_above_that_mixture_meV_per_atom": 120}, "structure": {"cell": {"a": 4.277, "c": 6.777}, "sites": [["Ag", "1a", 0, 0, 0], ["Ag", "1c", 0.5, 0.5, 0], ["Ag", "4i", 0, 0.5, 0.2863], ["Si", "1b", 0, 0, 0.5]], "relaxed_in": "r²SCAN", "before_relaxation": {"source": "a calculated one from the Alexandria database", "space_group": "P4/mmm", "cell": {"a": 4.287, "c": 6.977}, "sites": [["Ag", "1a", 0, 0, 0], ["Ag", "1c", 0.5, 0.5, 0], ["Ag", "4i", 0, 0.5, 0.2885], ["Si", "1b", 0, 0, 0.5]]}}, "notes_on_the_results": {"notes": ["No lower state came from starting with parallel or opposed spins."]}, "run_times": {"relaxation_and_ground_state": ["The learned potential PET-MAD, first guess at the structure, which DFT may not use (7 atoms): 13 s on 4 vCPUs (AMD EPYC).", "r²SCAN single point, 10 runs: from 8 s (7 atoms, 72 k-points, spin-polarised) to 53 s (14 atoms, 128 k-points, spin-polarised, light settings) on 4 vCPUs (Intel Xeon), summing to 4.4 min.", "r²SCAN relaxation (7 atoms, 294 k-points, 5 steps): 26 s on 4 vCPUs (Intel Xeon).", "r²SCAN relaxation (7 atoms, 640 k-points, 6 steps): 12 s on 16 vCPUs (Intel Xeon).", "r²SCAN single point with band energies (7 atoms, 384 k-points, bands at 179 k-points): 26 s on 4 vCPUs (Intel Xeon).", "Together these used 25 vCPU-minutes."]}}